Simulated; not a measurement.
{"formula": "InAl2As3", "space_group": "Cc", "property": "electronic permittivity and Born charges", "method": {"name": "HSE06 perturbation theory, with the ions held, on the structure from r²SCAN+rVV10", "program": "dft", "known_error": "In our tests of HSE06 on 19 crystals without moments, the electronic permittivity was typically 2% from the measured one, and at worst 35% too low."}, "notes": ["The indices and the reflectance, at normal incidence, hold well below the gap and above the vibrations, and the polarisability is by Clausius and Mossotti's relation. A single permittivity is a mean over directions, and the single index and the reflectance follow from the mean electronic permittivity. The principal indices are listed lowest first, and the birefringence is their spread.", "Tensors have x along a and y in the plane of a and b, and a Born tensor is that of the atom at its site's listed position, with a row for each direction of the field. An element's sites are numbered in the structure's order.", "The structure's stability wasn't tested in HSE06.", "The remaining notes are on the crystal's structure and ground state.", "The gap in r²SCAN+rVV10 is typically 20 to 30% too narrow, by our tests."], "values": {"electronic_permittivity": 9.0, "refractive_index": 3.0, "principal_refractive_indices": [2.986, 3.002, 3.011], "birefringence": 0.025, "reflectance_below_the_gap": 0.25, "electronic_polarisability_Å3_per_formula_unit": 25.3, "electronic_permittivity_tensor": [[9.0, 0, 0.08], [0, 9.01, 0], [0.08, 0, 8.98]], "born_charges_e": [{"site": "In", "mean": 2.45, "tensor": [[2.43, -0.02, 0.02], [-0.03, 2.47, -0.12], [-0.01, 0.14, 2.44]]}, {"site": "Al1", "mean": 2.2, "tensor": [[2.18, 0.16, 0.03], [-0.23, 2.21, -0.14], [0.02, 0.2, 2.2]]}, {"site": "Al2", "mean": 2.18, "tensor": [[2.22, 0.2, -0.03], [-0.19, 2.16, -0.04], [0, 0.03, 2.17]]}, {"site": "As1", "mean": -2.28, "tensor": [[-2.15, 0.01, 0.1], [0.02, -2.36, 0], [0.06, 0.01, -2.33]]}, {"site": "As2", "mean": -2.26, "tensor": [[-2.28, 0.13, -0.05], [0.15, -2.18, -0.05], [-0.03, -0.05, -2.31]]}, {"site": "As3", "mean": -2.3, "tensor": [[-2.41, 0.12, -0.06], [0.13, -2.31, -0.11], [-0.04, -0.08, -2.17]]}]}, "structure": {"cell": {"a": 7.094, "b": 12.305, "c": 7.089, "beta": 109.35}, "sites": [["In", "4a", 0, 0.0863, 0], ["Al", "4a", 0.0007, 0.2534, 0.5007], ["Al", "4a", 0.0005, 0.4172, 1.0001], ["As", "4a", 0.1076, 0.4178, 0.3676], ["As", "4a", 0.1329, 0.2605, 0.8694], ["As", "4a", 0.1367, 0.0926, 0.3902]], "relaxed_in": "r²SCAN+rVV10", "starting_structure": "a calculated one from the Alexandria database"}, "ground_state": {"method": "r²SCAN+rVV10", "program": "dft", "energy_above_hull_meV_per_atom": 3, "magnetic_order": "none"}, "run_times": {"this_property": ["HSE06 single point (12 atoms, 3×3×3 k-mesh): 1.8 min on 16 vCPUs (Intel Xeon).", "HSE06 DFPT permittivity and Born charges with their ground state (12 atoms, 3×3×3 k-mesh, 6×6×6 k-mesh for the field's response in a reduced basis, 2×2×2 k-mesh for the exact exchange in that response): 17 min on 32 vCPUs (AMD EPYC).", "Together these used 9.6 vCPU-hours."]}}